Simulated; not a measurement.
{"formula": "BiSbTe3", "space_group": "P2_1/m", "property": "band gap under pressure", "method": {"name": "r²SCAN+rVV10, from cells of slightly less and more volume with the shape and atoms relaxed, at 0 K", "program": "dft", "known_error": "In our tests of r²SCAN on nine mostly stiff crystals without moments, the gap's dE/d ln V was on average 1.0 eV from the measured one and its dE/dP 7 meV per GPa, though a soft crystal's error per GPa can be many times that."}, "notes": ["The remaining notes are on the crystal's structure and ground state.", "The ground state's two gaps alone don't show whether spin–orbit coupling has inverted the bands.", "Without spin–orbit coupling, the gap in r²SCAN+rVV10 of a compound of Pb, Bi or Po can be far wider than the real one, as it is in PbTe and Bi₂Te₃.", "With spin–orbit coupling a gap in r²SCAN+rVV10 is usually too narrow, unless the bands are inverted, so it needn't be nearer the real one than the gap without."], "caution": "Some of these results are doubtful; see the notes after them.", "values": {"gap_slope_with_pressure_meV_per_GPa": -43.4, "gap_slope_with_log_volume_eV": 1.13, "least_direct_gap_slope_with_log_volume_eV": 2.27, "hydrostatic_bulk_modulus_GPa": 26.0}, "structure": {"cell": {"a": 7.435, "b": 4.305, "c": 11.295, "beta": 100.95}, "sites": [["Bi", "2e", 0.1388, 0.25, 0.1425], ["Sb", "2e", 0.2649, 0.25, 0.5002], ["Te", "2e", 0.5365, 0.25, 0.3373], ["Te", "2e", 0.7418, 0.25, 0.0193], ["Te", "2e", 0.9635, 0.25, 0.6655]], "relaxed_in": "r²SCAN+rVV10", "starting_structure": "a calculated one from the Alexandria database"}, "ground_state": {"method": "r²SCAN+rVV10", "program": "dft", "energy_above_hull_meV_per_atom": 40, "band_gap_eV": 0.64, "band_gap_with_spin_orbit_eV": 0.22, "magnetic_order": "none"}, "notes_on_the_results": {"notes": ["With 2% less and more volume (steps of 0.02 in ln V), and the shape and atoms relaxed, the pressure changes by +0.56 and −0.49 GPa, which is a bulk modulus of 26.0 GPa. Each 1% of volume changes a by 0.44%, b by 0.22% and c by 0.38%, and the angles too.", "The r²SCAN+rVV10 gap changes by −25 meV when squeezed and by +20 meV when stretched, so dE/d ln V is 1.13 eV and dE/dP is −43.4 meV per GPa.", "The least direct gap changes by −48 meV when squeezed and by +43 meV when stretched, so its dE/d ln V is 2.27 eV and its dE/dP is −87.4 meV per GPa.", "Spin–orbit coupling more than halves the gap in r²SCAN+rVV10, so these values, which leave it out, may be far off.", "The remaining notes are on the crystal's structure and ground state.", "Another structure of this formula, one from the Materials Project in space group R3m, lies 34 meV per atom below the crystal."]}, "run_times": {"this_property": ["r²SCAN+rVV10 relaxation in a fixed cell, 7 runs (10 atoms, 120 k-points): from 12 s (3 steps) to 26 s (7 steps) on 16 vCPUs (AMD EPYC), summing to 2.4 min.", "r²SCAN+rVV10 single point with band energies, 3 runs (10 atoms, 72 k-points): from 7 s (bands at 32 k-points) to 9 s (bands at 46 k-points) on 16 vCPUs (AMD EPYC), summing to 24 s.", "Together these used 45 vCPU-minutes."]}}